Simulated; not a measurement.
{"formula": "NaMoTeO6", "space_group": "P-31c", "property": "a calculation that gave no result", "of": {"calculation": "magnetocrystalline anisotropy", "settings": {"functional": "r2SCAN", "self-consistent": false}}, "method": {"name": "magnetocrystalline anisotropy, for the crystal as relaxed in r²SCAN", "program": "dft"}, "notes": ["The remaining notes are on the crystal's structure and ground state.", "r²SCAN can choose the wrong magnetic order, or give one to a crystal that really has none."], "caution": "The crystal's structure or ground state is in some doubt; see the notes after the results.", "structure": {"cell": {"a": 5.264, "c": 10.179}, "sites": [["Na", "2b", 0, 0, 0], ["Mo", "2c", "1/3", "2/3", 0.25], ["Te", "2d", "2/3", "1/3", 0.25], ["O", "12i", 0.0022, 0.3907, 0.6434]], "relaxed_in": "r²SCAN", "starting_structure": "a calculated one from the Alexandria database"}, "ground_state": {"method": "r²SCAN", "program": "dft", "energy_above_hull_meV_per_atom": 113, "magnetic_order": "antiferromagnetic", "kind_of_order_is_decided_in_this_method": false}, "notes_on_the_results": {"notes": ["The anisotropy is not settled, since second variation couldn't be solved, and self-consistent runs alone aren't made for an order of so low a symmetry. The finest k-mesh has 45 points, with a smearing of 0.05 eV.", "The remaining notes are on the crystal's structure and ground state.", "The magnetic order is undecided, since the states that were compared may fill their orbitals differently.", "In its magnetic order, a distortion shifts atoms by up to 0.02 Å, which is averaged out in the structure that is given.", "Without a U, the gap in r²SCAN of a compound with moments on an open d shell can be several times too narrow."]}, "run_times": {"this_calculation": ["r²SCAN single point with force-theorem magnetic anisotropy, stopped by an error (36 atoms, 45 k-points, spin-polarised): 3.5 min on 16 vCPUs (Intel Xeon).", "r²SCAN single point (36 atoms, 45 k-points, spin-polarised): 60 s on 16 vCPUs (Intel Xeon).", "pymatgen, Ewald sums of magnetic dipoles: 1 s on 4 vCPUs (AMD EPYC).", "Together these used 71 vCPU-minutes."]}}